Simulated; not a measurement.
{"formula": "Sc6SnAs2Se3", "space_group": "C2/m", "property": "plasma frequency and Fermi velocity", "method": {"name": "r²SCAN", "program": "The DFT code and BoltzTraP2 26.3.1", "known_error": "In our tests on 28 metals, its plasma frequencies missed the measured ones by 13% in the median and were mostly too high, most of all in the magnets Fe and FeSn, at 1.7 and 2.6 times the measured."}, "notes": ["BoltzTraP2 interpolated the bands from 614 irreducible k-points. The sums over the Fermi surface are at 300 K, without spin–orbit coupling. The plasma frequency is Drude's, unscreened. All electrons are taken to have one mean free path λ, which isn't calculated. Correlations that make electrons heavier are left out."], "structure": {"cell": {"a": 17.133, "b": 3.902, "c": 7.888, "beta": 103.53}, "sites": [["Sc", "4i", 0.1696, 0, 0.0956], ["Sc", "4i", 0.1717, 0, 0.576], ["Sc", "4i", 0.4968, 0, 0.7408], ["Sn", "2a", 0, 0, 0], ["As", "4i", 0.3329, 0, 0.6652], ["Se", "2c", 0, 0, 0.5], ["Se", "4i", 0.3337, 0, 0.1685]], "relaxed_in": "r²SCAN", "starting_structure": "a calculated one from the Alexandria database"}, "values": {"plasma_frequency_eV": 3.66, "rms_fermi_velocity_1e5_m_per_s": 5.48, "resistivity_times_mean_free_path_1e-16_ohm_m2": 21.1, "lowest_plasma_frequency_eV": 3.36, "highest_plasma_frequency_eV": 3.81, "resistivity_times_mean_free_path_along_best_axis_1e-16_ohm_m2": 19.1, "resistivity_times_mean_free_path_along_worst_axis_1e-16_ohm_m2": 23.8}, "ground_state": {"method": "r²SCAN", "program": "dft", "energy_above_hull_meV_per_atom": 37, "magnetic_order": "none"}, "notes_on_the_results": {"notes": ["The plasma frequency is 3.81 eV at 11° from the normal to the bc plane, 3.77 along b and 3.36 at 11° from c, with a root mean square of 3.66. On their own k-mesh, these sums have 0.36 states per eV and atom at the Fermi level.", "The resistivity times λ is 19.1 × 10⁻¹⁶ Ω m² along b, 20.9 at 13° from [101] and 23.8 at 26° from c, with a harmonic mean of 21.1."]}, "run_times": {"this_property": ["r²SCAN single point with band energies, 5 runs (12 atoms, 200 k-points): from 16 s (bands at 262 k-points) to 29 s (bands at 614 k-points) on 16 vCPUs (AMD EPYC), summing to 1.8 min.", "BoltzTraP2, band interpolation and Boltzmann transport, 3 runs (12 atoms, 6 bands): from 2 s (86 irreducible k-points) to 4 s (614 irreducible k-points) on 4 vCPUs (Intel Xeon), summing to 9 s.", "Together these used 29 vCPU-minutes."]}}